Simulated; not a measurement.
{"formula": "PbPt2O4", "space_group": "P-1", "property": "band gap", "method": {"name": "HSE06, without phonons or spin–orbit coupling, but for the values that name the coupling", "program": "dft", "known_error": "In our tests HSE06 closed several narrow gaps, of up to 0.3 eV, and an optical one of 0.75 eV. A zero can also be false where the real crystal has a lower symmetry."}, "notes": ["The calculation keeps the crystal's symmetry, so it could miss a gap that needs orbitals or charges to order, or atoms to pair."], "caution": "The crystal's structure or ground state is in some doubt; see the notes after the results.", "values": {"band_gap_eV": 0.0, "band_gap_with_spin_orbit_eV": 0.0}, "structure": {"cell": {"a": 5.598, "b": 6.144, "c": 6.684, "alpha": 115.55, "beta": 96.9, "gamma": 109.07}, "sites": [["Pb", "2i", 0.3582, 0.7487, 0.6409], ["Pt", "1a", 0, 0, 0], ["Pt", "1b", 0, 0, 0.5], ["Pt", "1c", 0, 0.5, 0], ["Pt", "1e", 0.5, 0.5, 0], ["O", "2i", 0.0187, 0.36, 0.2233], ["O", "2i", 0.1324, 0.8945, 0.2238], ["O", "2i", 0.3344, 0.3349, 0.6578], ["O", "2i", 0.3731, 0.1563, 0.9962]], "relaxed_in": "r²SCAN", "starting_structure": "a calculated one from the Materials Project"}, "ground_state": {"method": "r²SCAN", "program": "dft", "energy_above_hull_meV_per_atom": 0, "band_gap_eV": 0.0, "band_gap_with_spin_orbit_eV": 0.0, "magnetic_order": "none"}, "notes_on_the_results": {"notes": ["When HSE06 is made self-consistent with spin–orbit coupling, there is still no gap.", "The remaining notes are on the crystal's structure and ground state.", "Learned potentials relaxed some other structures of this formula and put them higher, and DFT didn't calculate them, so one may still be lower."]}, "run_times": {"this_property": ["HSE06 single point with band energies (14 atoms, 80 k-points, bands at 10 k-points): 3.7 min on 16 vCPUs (AMD EPYC).", "HSE06 single point (14 atoms, 80 k-points): 2.5 min on 16 vCPUs (AMD EPYC).", "r²SCAN+SOC single point with band energies (14 atoms, 150 k-points, with a search for the band edges over many further k-points): 28 s on 16 vCPUs (AMD EPYC).", "HSE06+SOC single point with band energies (14 atoms, 80 k-points, bands at 3 k-points): 19 min on 32 vCPUs (AMD EPYC).", "Together these used 12 vCPU-hours."]}}